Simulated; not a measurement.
{"formula": "Y2Rh3IrP4", "space_group": "P-4m2", "property": "electric field gradients and quadrupole couplings", "method": {"name": "r²SCAN", "program": "dft", "known_error": "These runs use's own PAW data, which differ from the ground state's."}, "notes": ["The gradients are for atoms at rest. Vzz is the tensor's principal value of largest size. A coupling is the size of eQVzz/h, for the isotope's tabulated quadrupole moment Q (Stone, IAEA, INDC(NDS)-0833, 2021). A site's number counts its element's sites in the structure's order.", "Spin–orbit coupling is left out, which can move the gradients at and beside Ir. In our tests it moved some heavy elements' by next to nothing, and Bi's in Bi₂Se₃ by over half."], "structure": {"cell": {"a": 4.091, "c": 9.488}, "sites": [["Y", "2g", 0, 0.5, 0.2585], ["Rh", "1a", 0, 0, 0], ["Rh", "2g", 0, 0.5, 0.6142], ["Ir", "1b", 0.5, 0.5, 0], ["P", "1c", 0.5, 0.5, 0.5], ["P", "1d", 0, 0, 0.5], ["P", "2g", 0, 0.5, 0.8594]], "relaxed_in": "r²SCAN", "starting_structure": "a calculated one from the Alexandria database"}, "values": {"sites": {"Y": {"Vzz_1e21_V_per_m2": 0.46, "asymmetry": 0.1}, "Rh1": {"Vzz_1e21_V_per_m2": -7.8, "asymmetry": 0.0}, "Rh2": {"Vzz_1e21_V_per_m2": -2.87, "asymmetry": 0.19}, "Ir": {"Vzz_1e21_V_per_m2": -18.5, "asymmetry": 0.0, "Vzz_axis": "along c", "isotope": "191Ir", "quadrupole_coupling_size_MHz": 364, "highest_NQR_line_MHz": 182}, "P1": {"Vzz_1e21_V_per_m2": -3.12, "asymmetry": 0.0}, "P2": {"Vzz_1e21_V_per_m2": -2.9, "asymmetry": 0.0}, "P3": {"Vzz_1e21_V_per_m2": -2.11, "asymmetry": 0.27}}}, "ground_state": {"method": "r²SCAN", "program": "dft", "energy_above_hull_meV_per_atom": 74, "magnetic_order": "none"}, "notes_on_the_results": {"notes": ["By Löwdin's projections in the DFT code, Ir's d orbitals hold 8.06 electrons, and dxy + dx²−y² − (dxz + dyz)/2 − dz² is −0.13, with z along the axis of Vzz. These counts move charge from anions to cations, so they compare only between sites with like neighbours, and to about 0.03 electron. A positive imbalance makes Vzz more positive, but uneven p orbitals, which aren't counted, often outweigh it.", "The gradient at Ir is less sure than the known error says.", "At Y, Rh1, Rh2, P1, P2 and P3, a coarser mesh of k-points may change the gradient by up to a quarter, or by 0.04 × 10²¹ V/m² where it is small."]}, "run_times": {"this_property": ["r²SCAN single point with electric field gradients (10 atoms, 2,352 k-points): 2.9 min on 4 vCPUs (Intel Xeon).", "r²SCAN single point with electric field gradients on a coarser k-mesh as a check (10 atoms, 1,152 k-points): 85 s on 4 vCPUs (Intel Xeon).", "r²SCAN single point (10 atoms, 576 k-points): 35 s on 4 vCPUs (AMD EPYC).", "Together these used 19 vCPU-minutes."]}}